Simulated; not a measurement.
{"formula": "CsCOF3", "space_group": "P2_1/c", "property": "electric field gradients and quadrupole couplings", "method": {"name": "r²SCAN", "program": "dft", "known_error": "In our tests on 74 crystals, 83 quadrupole couplings of various elements lay typically 10% from the measured ones, and within 25% four times in five, though small ones can be far off."}, "notes": ["The gradients are for atoms at rest. Vzz is the tensor's principal value of largest size. A coupling is the size of eQVzz/h, for the isotope's tabulated quadrupole moment Q (Stone, IAEA, INDC(NDS)-0833, 2021). A site's number counts its element's sites in the structure's order.", "The remaining notes are on the crystal's structure and ground state.", "The gap of a halide in r²SCAN is typically 25 to 35% too narrow, by our tests."], "values": {"sites": {"Cs": {"Vzz_1e21_V_per_m2": -4.61, "asymmetry": 0.22, "isotope": "133Cs", "quadrupole_coupling_size_MHz": 0.382, "highest_NQR_line_MHz": 0.081}, "C": {"Vzz_1e21_V_per_m2": -2.91, "asymmetry": 0.06}, "O": {"Vzz_1e21_V_per_m2": 11.7, "asymmetry": 0.06, "Vzz_axis": "towards a neighbouring C", "isotope": "17O", "quadrupole_coupling_size_MHz": 7.26, "highest_NQR_line_MHz": 2.18}, "F1": {"Vzz_1e21_V_per_m2": 25.7, "asymmetry": 0.07}, "F2": {"Vzz_1e21_V_per_m2": 25.3, "asymmetry": 0.07}, "F3": {"Vzz_1e21_V_per_m2": 24.4, "asymmetry": 0.06}}}, "structure": {"cell": {"a": 5.906, "b": 7.764, "c": 9.513, "beta": 90.67}, "sites": [["Cs", "4e", 0.2289, 0.1567, 0.1811], ["C", "4e", 0.2397, 0.7062, 0.0645], ["O", "4e", 0.0689, 0.7076, 0.5818], ["F", "4e", 0.2659, 0.6282, 0.9324], ["F", "4e", 0.2746, 0.5668, 0.1582], ["F", "4e", 0.4504, 0.703, 0.5797]], "relaxed_in": "r²SCAN", "starting_structure": "a calculated one from the Materials Project"}, "ground_state": {"method": "r²SCAN", "program": "dft", "energy_above_hull_meV_per_atom": 0, "magnetic_order": "none"}, "notes_on_the_results": {"notes": ["Among the atoms of O, Vzz lies along 2 different directions.", "By Löwdin's projections, O's p orbital along the axis of Vzz holds 1.43 electrons, and the two across it 1.69 each on average. These counts move charge from anions to cations, so they compare only between sites with like neighbours, and to about 0.03 electron. In our tests such counts followed large changes of a gradient, but not always those of about 10%."]}, "run_times": {"this_property": ["r²SCAN single point with electric field gradients (24 atoms, 90 k-points): 10 s on 16 vCPUs (AMD EPYC).", "r²SCAN single point (24 atoms, 90 k-points): 12 s on 16 vCPUs (AMD EPYC).", "Together these used 5.9 vCPU-minutes."]}}